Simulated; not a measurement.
{"formula": "Sr3MgPtO6", "space_group": "R-3c", "property": "surface energy and band edges", "of": {"face": "(1 1 -2 0)", "termination": "2 Sr, with 2 O at 0.20 Å beneath it as cut"}, "method": {"name": "r²SCAN on a slab, with HSE06 for the band edges that are marked so", "program": "dft", "known_error": "In our tests on ten faces, ionisation energies were on average 0.4 eV off in HSE06 and 0.8 in r²SCAN, and up to 1.1 and 1.7 too low (MgO), and seven faces' affinities 0.3 and 0.4 eV off on average, and up to 0.9 and 1.2; the surface energy is untested."}, "notes": ["The band edges are the crystal's own, and leave out the face's states in the gap.", "The cut breaks 25.9 Sr–O (2.47 to 2.72 Å) bonds per nm², for the two new faces together.", "The slab is bare and stoichiometric. A learned potential (PET-OMat) chose its cut and starting positions, from which r²SCAN relaxed it, with its middle held. A reconstruction may have been missed.", "The values leave out spin–orbit coupling.", "The remaining notes are on the crystal's structure and ground state.", "In our tests on compounds of Rh, Ir, Pd, Pt or Au with oxygen or a halogen, the gap in r²SCAN was typically 30 to 50% narrower than HSE06's, which may itself be too wide."], "caution": "Some of these results are doubtful; see the notes after them.", "structure": {"cell": {"a": 9.637, "c": 11.114}, "sites": [["Sr", "18e", 0.3655, 0, 0.25], ["Mg", "6a", 0, 0, 0.25], ["Pt", "6b", 0, 0, 0], ["O", "36f", 0.0211, 0.1724, 0.3841]], "relaxed_in": "r²SCAN", "starting_structure": "a measured one from the Crystallography Open Database", "slab": {"atoms": 110, "thickness_A": 24.1, "surface_cell": {"a": 6.68, "b": 9.27, "gamma": 93.2}}}, "values": {"surface_energy_J_per_m2": 1.08, "ionisation_energy_eV": 3.22, "electron_affinity_eV": 0.06, "ionisation_energy_hse06_eV": 4.0, "electron_affinity_hse06_eV": -0.5, "gap_at_face_eV": 2.41, "filled_surface_states_above_valence_top_eV": 0.1, "empty_surface_states_below_conduction_bottom_eV": 0.65, "tensile_surface_stress_averaged_over_directions_N_per_m": 1.4, "outer_atoms_move_out_from_slab_middle_A": {"Sr": -0.2}}, "ground_state": {"method": "r²SCAN", "program": "dft", "energy_above_hull_meV_per_atom": 0, "magnetic_order": "none"}, "notes_on_the_results": {"notes": ["The lowest of the face's empty states lies only 0.70 eV under the vacuum level, and so may reach well outside the face."]}, "run_times": {"this_property": ["The learned potential PET-OMat, first guess at the structure, which DFT may not use (22 atoms): 13 s on 4 vCPUs (AMD EPYC).", "The learned potential PET-OMat, screening and relaxations of candidate slabs, 3 runs (at most 128 atoms): from 58 s (1 face) to 8.1 min (12 faces) on 16 vCPUs, summing to 12 min.", "r²SCAN relaxation in a fixed cell, 8 runs (cell with vacuum): from 26 s (66 atoms, 6 k-points, 5 steps) to 2.5 min (110 atoms, 12 k-points, 7 steps) on 16 vCPUs (AMD EPYC), summing to 8.0 min.", "r²SCAN single point, 13 runs (cell with vacuum): from 13 s (66 atoms, 4 k-points) to 88 s (110 atoms, 15 k-points) on 16 vCPUs (AMD EPYC), summing to 7.3 min.", "r²SCAN single point, 5 runs: from 12 s (22 atoms, 36 k-points) to 36 s (22 atoms, 120 k-points) on 4 vCPUs (AMD EPYC), summing to 2.2 min.", "r²SCAN single point with band energies, 4 runs (cell with vacuum): from 90 s (66 atoms, 9 k-points, bands at 20 k-points) to 2.6 min (110 atoms, 15 k-points, bands at 14 k-points) on 16 vCPUs (AMD EPYC), summing to 7.9 min.", "r²SCAN single point with band energies (22 atoms, 3×3×3 k-mesh, bands at 1 k-point): 8 s on 4 vCPUs (AMD EPYC).", "HSE06 single point with band energies (22 atoms, 3×3×3 k-mesh, bands at 3 k-points): 19 s on 16 vCPUs (AMD EPYC).", "HSE06 single point, 4 runs (cell with vacuum): from 52 s (44 atoms, 4 k-points) to 2.6 min (66 atoms, 6 k-points) on 16 vCPUs (AMD EPYC), summing to 6.4 min.", "Together these used 11 vCPU-hours.", "These runs were for 4 cuts of its faces together."]}}